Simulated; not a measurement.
{"formula": "BaY2Ag3", "space_group": "P4/mmm", "property": "orbital make-up of the electronic states", "method": {"name": "r²SCAN, with Löwdin's projections of the states", "program": "our DFT code", "known_error": "In our tests on 61 crystals, our DFT code and VASP agreed within 0.05 eV on a centre and 1 point on a share nine times in ten, but another choice of orbitals often changes a share by 10 to 60% of itself, and typically moves a centre by 0.1 eV, or by 0.3 for an early metal's d and 0.7 for a metal's p."}, "notes": ["Our DFT code projects the states on free atoms' orbitals, made orthogonal by Löwdin's method, and our own script averages over energy, so counts and shares are approximate.", "A shell's centre is the mean energy of the middle 80% of its filled states, over all its element's atoms, and its marks are the means around their 10% and 90% points. Its count includes its share of the bonds, so a formally empty shell has one too.", "Energies are from the Fermi level, and states are counted down to −12 eV, or −17 for Ba 5p and Y 4d. A shell may have gaps between its marks, so its centre is a mean and needn't be a level. Weight in a distant band can pull a mark far out, and the centre too.", "Densities of states are of both spins, and are converged to about 5%, except beside narrow peaks and in dips. Those at the Fermi level are averaged over about 0.1 eV, so beside a steep edge they take in its tail.", "The rest of the states lies in shells that aren't named, such as most elements' outer s, or in no orbital, as between the atoms. Most metals' empty p shells aren't projected on, so their neighbours' counts and shares take in part of that weight.", "The empty d shell of Ba is projected on for the shares, and not for the counts.", "The d shells of Ba and Y are wide enough to take in part of the neighbours' states, so their weight in the filled states and at the Fermi level can be too high.", "These states are calculated without spin–orbit coupling, which would split Ba 5p."], "structure": {"cell": {"a": 3.749, "c": 11.361}, "sites": [["Ba", "1a", 0, 0, 0], ["Y", "2g", 0, 0, 0.3447], ["Ag", "1d", 0.5, 0.5, 0.5], ["Ag", "2h", 0.5, 0.5, 0.2112]], "relaxed_in": "r²SCAN", "starting_structure": "a calculated one from the Alexandria database"}, "values": {"filled_shells": {"Ba 5p": {"electrons_per_atom": 6.0, "centre_eV": -14.25, "lower_mark_eV": -14.8, "upper_mark_eV": -13.8}, "Y 4d": {"electrons_per_atom": 2.2, "centre_eV": -1.86, "lower_mark_eV": -5.3, "upper_mark_eV": -0.2}, "Ag 4d": {"electrons_per_atom": 9.8, "centre_eV": -5.13, "lower_mark_eV": -5.5, "upper_mark_eV": -4.7}}, "states_at_the_fermi_level_per_eV_per_atom": 0.72, "mean_states_per_eV_per_atom_in_ranges_from_the_fermi_level": {"−1.5 to 0 eV": 0.52, "−0.3 to 0 eV": 0.67, "0 to 0.3 eV": 0.72, "0 to 1.5 eV": 0.83}, "shares_at_the_fermi_level_percent": {"Y 4d": 46, "Ba 5d": 20, "Ag 4d": 4, "the rest": 30}, "states_at_the_fermi_level_per_eV_per_atom_of_its_element": {"Ba 5d": 0.86, "Y 4d": 0.99, "Ag 4d": 0.054}}, "ground_state": {"method": "r²SCAN", "program": "our DFT code", "energy_above_hull_meV_per_atom": 37, "magnetic_order": "none"}, "notes_on_the_results": {"notes": ["Within 1.5 eV of the Fermi level the density of states, per eV and atom and averaged over about 0.1 eV, is highest (1.37) at +0.80 eV. It stays above half of that from −0.13 to +1.23 eV. Within 1.5 eV of the Fermi level it is lowest (0.15) at −1.45 eV."]}, "run_times": {"this_property": ["Our DFT code, r²SCAN single point with density of states, 2 runs (6 atoms, 300 k-points, 1,944-point k-mesh for the density of states): 43 to 45 s each on 4 vCPUs (AMD EPYC).", "Of these, the runs added for the analysis of the shells (methods run: r²SCAN) used 2.9 vCPU-minutes.", "Of these, the runs added for the analysis of the Fermi level (methods run: r²SCAN) used 3.0 vCPU-minutes.", "A calculation may also rest on runs that weren't added for it."]}}